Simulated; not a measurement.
{"fragment": "CH2CCH2", "formula": "C3H4", "face": "Pt(111)", "about": "Part of a network of reactions for the thermal atomic layer deposition of Pt on itself. The slab was cut from the crystal at rev-vdW-DF2's lattice (a = 3.954 Å), and is 6.8 Å thick, with its lowest 50% of atoms held. In rev-vdW-DF2's tests of this slab with Cl, CO and an adatom, a finer k-mesh than the energies' moved an energy of adsorption by up to 0.02 eV (1.5%), a wider cell (where the site was the same) by 0.03 eV (1.7%), and more held layers by 0.04 eV (2.7%), where the percentages are of those energies' mean size.", "method": "Plane-wave PAW DFT. rev-vdW-DF2 made the structures and vibrations, from starts that learned potentials proposed, and r²SCAN+rVV10, optB88-vdW and RPBE are single points on those structures. optB88-vdW is close kin to rev-vdW-DF2, so their agreement shows little, and RPBE has no dispersion, so it binds large fragments too weakly. A star marks what is adsorbed. Each fragment is alone in its cell on a clean face, where a film that grows is crowded and rough. Energies are electronic, with no zero-point energy unless they say so. The slab is Pt76, with its lowest 38 atoms held, in a cell of 1.29 nm² by 22.5 Å, with a dipole correction. Its k-mesh is 2×2 shifted for structures and 3×3 shifted for energies, which are extrapolated from a Gaussian smearing of 0.2 eV. Each energy had a search for lower electronic states. rev-vdW-DF2's also tested for a magnet, and the other methods have spin only where it found one. Free molecules and solids were relaxed in rev-vdW-DF2 too, in cells and meshes of their own, and each method has one cutoff for them and the slab. Atoms count as bonded within 1.22 times the sum of their covalent radii plus 0.1 Å, and hollows of different stacking aren't told apart. Wavenumbers are with the slab held still, so by the reduced mass the stretch of a bond to one of its atoms is too low, by up to about half where that atom is much the lighter.", "search": "The learned potential PET-MAD relaxed 112 starts, which were made by docking it at random sites. It then tried 64 changes to the lowest. Another learned potential relaxed 144 more starts. DFT relaxed 2 of the proposed structures.", "known_errors": ["Against 9 binding energies of H, O and small molecules on Ru, Rh and Ir, derived from measurements, the mean absolute error was 0.33 eV (29% of the mean size) in rev-vdW-DF2, 0.49 (43%) in r²SCAN+rVV10, 0.33 (29%) in optB88-vdW and 0.29 (25%) in RPBE. In rev-vdW-DF2, all of them were too strong. RPBE's error is mostly that of NH₃ and two alkanes, which it binds too weakly or not at all. In rev-vdW-DF2, 7 differences between them of over 0.2 eV (0.61 on average) were 25% off, and 100% had the right sign. So rev-vdW-DF2 missed our pass mark (0.2 eV and 25%, with differences under 50% off and 85% right in sign). Trends between faces are barely tested. No measured case had a halogen, a precursor or a large ligand, or was on Mo or a compound.", "A random 75 early fragments were searched again, about three times as hard and from another seed. In rev-vdW-DF2 that found a state over 0.1 eV lower (3% of a mean formation energy) in 6 of them, by at most 0.8 eV. The larger ones among them had had about 50 to 65 starts on PET-MAD, where later ones have 112."], "first_starts_that_became_something_else_on_PET-MAD": {"cyclo[CCH2CH2]*": 1}, "adsorption_energy_eV": {"reaction": "CH2CCH2(g) → CH2CCH2*", "rev-vdW-DF2": -2.42, "r²SCAN+rVV10": -2.86, "optB88-vdW": -2.28, "RPBE": -1.3, "range": "1.56 eV, 70% of their mean size (0.58 eV without RPBE)", "signs": "agree"}, "formation_energy_eV": {"reaction": "3 CH4(g) → CH2CCH2* + 4 H2(g)", "rev-vdW-DF2": 2.29, "r²SCAN+rVV10": 2.34, "optB88-vdW": 2.36, "RPBE": 3.55, "range": "1.26 eV, 48% of their mean size (0.07 eV without RPBE)", "signs": "agree"}, "desorption": {"about": "Whole, by detailed balance with an ideal gas, assuming that every collision sticks with no barrier, on 15 sites a nm². It may react sooner. The adsorbate's atoms vibrate harmonically on a rigid slab, with imaginary modes and those under 50 cm⁻¹ raised to that, which understates the entropy of what is loosely bound.", "°C": [200, 300, 400], "rev-vdW-DF2_zero_point_change_on_adsorbing_eV": 0.09, "free_energy_of_adsorption_at_10_Pa_eV": {"rev-vdW-DF2": [-1.04, -0.76, -0.49], "r²SCAN+rVV10": [-1.48, -1.2, -0.93], "optB88-vdW": [-0.9, -0.62, -0.35], "RPBE": [0.08, 0.36, 0.63]}, "log10_rate_constant_per_s": {"rev-vdW-DF2": [-6.9, -2.6, 0.4], "r²SCAN+rVV10": [-11.6, -6.5, -2.9], "optB88-vdW": [-5.5, -1.4, 1.4], "RPBE": [5.0, 7.2, 8.8], "range": [16.6, 13.7, 11.7], "range_without_RPBE": [6.1, 5.1, 4.3]}}, "in_rev-vdW-DF2": {"bonded": "C to 1 Pt (×2); C to 2 Pt", "bonds_to_the_slab_Å": {"C1–Pt(s)": [2.14], "C4–Pt(s)": [2.01, 2.37], "C5–Pt(s)": [2.09]}, "own_bonds_Å": {"C1–H2": 1.09, "C1–H3": 1.1, "C1–C4": 1.44, "C4–C5": 1.46, "C5–H6": 1.1, "C5–H7": 1.1}, "bader_charge_e": 0.0, "bader_charges_e": {"C1": -0.06, "H2": 0.07, "H3": 0.05, "C4": -0.12, "C5": -0.06, "H6": 0.07, "H7": 0.04}, "work_function_eV": {"clean": 5.95, "with_it": 5.35}, "d_band_centre_of_the_bonded_atoms_when_clean_eV": -2.18, "largest_move_of_a_slab_atom_Å": 0.19, "wavenumbers_cm-1": "89 225 244 382 409 475 557 725 747 915 937 965 999 1123 1242 1397 1415 2957 2970 3038 3051", "poses_and_their_eV_above_it_on_the_structures_mesh": [["C to 1 Pt (×2); C to 2 Pt", 0.0], ["C to 1 Pt (×2); C to 2 Pt", 0.12]], "structure_Å": "C1 0.00 0.00 2.14; H2 0.61 0.90 2.29; H3 -0.82 -0.11 2.86; C4 0.63 -1.20 1.67; C5 0.12 -2.51 2.06; H6 0.88 -3.23 2.38; H7 -0.77 -2.50 2.70; Pt(s) -0.70 0.00 0.12; Pt(s) 1.98 -1.16 0.17; Pt(s) -0.38 -2.95 0.07"}, "run_times": ["a search for a fragment's poses with the learned potential PET-MAD (83 atoms): 475 s on 16 vCPUs (AMD EPYC).", "relaxations with a learned potential, and not DFT (83 atoms): 14 s on one shared H100.", "rev-vdW-DF2 relaxation of a slab, 3 runs (76 to 83 atoms): 59 to 443 s each on 16 vCPUs (AMD EPYC, Intel Xeon).", "rev-vdW-DF2 single point on a slab, with a search for lower electronic states, 3 runs (76 to 83 atoms): 46 to 647 s each on 16 vCPUs (AMD EPYC, Intel Xeon).", "r²SCAN+rVV10 single point on a slab, with a search for lower electronic states, 2 runs (76 to 83 atoms): 208 to 309 s each on 16 vCPUs (AMD EPYC).", "optB88-vdW single point on a slab, with a search for lower electronic states, 2 runs (76 to 83 atoms): 71 to 94 s each on 16 vCPUs (AMD EPYC).", "RPBE single point on a slab, with a search for lower electronic states, 2 runs (76 to 83 atoms): 78 to 84 s each on 16 vCPUs (AMD EPYC).", "rev-vdW-DF2 force constants of an adsorbate by finite differences in the DFT code, 2 runs (83 atoms): 420 to 541 s each on 16 vCPUs (AMD EPYC)."]}